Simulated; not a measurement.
{"formula": "CrF2", "space_group": "P2_1/c", "property": "relaxed structure and ground state", "method": {"name": "vdW-DF2", "program": "VASP 6.6.1", "in_general": "The crystal is relaxed with density functional theory in VASP, a plane-wave PAW code, using vdW-DF2, a nonlocal van der Waals functional, with spin. DFT starts from a learned potential's guess (PET-MAD or PET-OMat) where that lies near the starting structure, and from the starting structure too where the guess goes far. A few collinear magnetic orders are tried wherever a moment survives, and the relaxation keeps the starting symmetry unless such an order lowers it. All this is at 0 K, for perfectly ordered crystals, without zero-point energy, spin–orbit coupling or a Hubbard U. VASP gives the energies, forces and stresses, and our own optimiser moves the atoms and the cell, with the stress corrected for the finite cutoff.", "caveats": ["This functional's exchange is a GGA's, which makes a magnetic insulator's gap far too narrow, or closes it. In our test rev-vdW-DF2 gave NiCl₂ 1.0 eV, where HSE06 gave 4.2."]}, "notes": ["This functional's exchange is a GGA's, which makes a magnetic insulator's gap far too narrow, or closes it. In our test rev-vdW-DF2 gave NiCl₂ 1.0 eV, where HSE06 gave 4.2."], "values": {"volume_Å3_per_atom": 14.07, "density_g_per_cm3": 3.54, "formation_energy_eV_per_atom": -2.599, "band_gap_eV": 1.34, "least_direct_gap_eV": 1.42, "magnetic_order": "antiferromagnetic", "net_spin_moment_μB_per_formula_unit": 0.0, "largest_atomic_spin_moment_μB": 3.05}, "structure": {"cell": {"a": 3.692, "b": 4.768, "c": 5.607, "beta": 121.18}, "sites": [["Cr", "2a", 0, 0, 0], ["F", "4e", 0.2398, 0.2037, 0.7967]], "relaxed_in": "vdW-DF2", "starting_structure": "a measured one from the Crystallography Open Database", "before_relaxation": {"space_group": "P2_1/c", "cell": {"a": 3.505, "b": 4.718, "c": 5.561, "beta": 122.27}, "sites": [["Cr", "2a", 0, 0, 0], ["F", "4e", 0.253, 0.203, 0.797]]}}, "measured": ["Measured at an unlisted temperature: a = 3.505 Å, b = 4.718 Å, c = 5.561 Å and β = 122.27° (Wyckoff, Crystal Structures, volume 1, 1963; COD 9009095). The relaxed volume is 8.6% larger. In the measured cell, the relaxed fractional coordinates put every atom within 0.05 Å of its measured place."], "notes_on_the_results": {"notes": ["Relaxed CrF₂: space group P2_1/c, 6 atoms in the primitive cell, 14.07 Å³ per atom, 3.54 g/cm³", "Neighbours: Cr has 6 F (2 at 2.01, 2 at 2.02 and 2 at 2.61 Å). F has 3 Cr (1 at 2.01, 1 at 2.02 and 1 at 2.61 Å, the nearest two 132° apart). The shortest Cr–Cr distance is 3.68 Å.", "The strongest bonds, judged by their lengths, form layers, and the shortest contact between those is Cr–F at 2.61 Å. The longer bonds between the layers would make it count as three-dimensional if all were about 0.1 Å shorter, so calling it layered says little about how firmly the layers hold.", "Formation energy: −2.599 eV per atom, from antiferromagnetic bcc Cr (space group Im-3m) and F₂ molecules.", "Magnetism: antiferromagnetic, with no net moment. Spins are opposed in 2/3 of the Cr–Cr pairs at 3.68 Å and in all at 4.06 Å. The spins form alternating (001) layers, 2.4 Å apart. The moments within atomic spheres, whose radii are about 0.4 of each atom's shortest bond and so grow with it, are Cr ±3.05 μB.", "This is the lowest state found from ten collinear starts. On the structure relaxed from parallel spins, rougher runs with fewer k-points give the states these energies in meV per Cr, by the share of Cr–Cr pairs that are opposed: this order (none at 3.66 Å, all at 3.70 Å and none at 4.80 Å), −10.4; none at 3.66 Å, half at 3.70 Å and none at 4.80 Å, −5.5; all at 3.66 Å, all at 3.70 Å and none at 4.80 Å, −5.4; none at 3.66 Å, half at 3.70 Å and all at 4.80 Å, −5.3; parallel, 0. With each relaxed and with the full k-points, this state lies 12.1 meV per Cr below parallel spins. The list leaves out further states, from −0.9 up.", "Band gap (vdW-DF2): 1.34 eV, indirect, from the zone-boundary point k = (0, 0, 0.5) to a point near k = (0.12, 0.43, −0.5). The least direct gap is 1.42 eV, at a point near k = (0.12, 0.39, −0.48). Here k is in the reciprocal axes of the conventional cell."]}, "run_times": {"this_calculation": ["VASP, vdW-DF2 single point, 13 runs (spin-polarised): from 26 s (6 atoms, 48 k-points, light settings) to 2.0 min (12 atoms, 48 k-points, light settings) on 16 vCPUs, summing to 17 min.", "The learned potential PET-OMat, finite-difference Hessian to precondition DFT's relaxation, 4 runs (6 atoms): 7 to 9 s each on 4 vCPUs (AMD EPYC), summing to 34 s.", "VASP, vdW-DF2 relaxation, 4 runs (6 atoms, spin-polarised): from 3.0 min to 5.5 min (both of those: 224 k-points, 3 steps) on 16 vCPUs, summing to 16 min.", "VASP, vdW-DF2 single point with band energies (6 atoms, 224 k-points, bands at 485 k-points, spin-polarised): 4.7 min on 16 vCPUs (AMD EPYC).", "Together these used 10 vCPU-hours."]}}